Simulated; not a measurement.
{"formula": "MoO2Br2", "space_group": "Cc", "property": "electric field gradients and quadrupole couplings", "method": {"name": "r²SCAN+rVV10", "program": "dft", "known_error": "In our tests on 74 crystals, 83 quadrupole couplings of various elements lay typically 10% from the measured ones, and within 25% four times in five, though small ones can be far off."}, "notes": ["The gradients are for atoms at rest. Vzz is the tensor's principal value of largest size. A coupling is the size of eQVzz/h, for the isotope's tabulated quadrupole moment Q (Stone, IAEA, INDC(NDS)-0833, 2021). A site's number counts its element's sites in the structure's order.", "The remaining notes are on the crystal's structure and ground state.", "The gap in r²SCAN+rVV10 is typically 20 to 30% too narrow, by our tests."], "caution": "Some of these results are doubtful; see the notes after them.", "values": {"sites": {"Mo": {"Vzz_1e21_V_per_m2": 7.49, "asymmetry": 0.89, "isotope": "95Mo", "quadrupole_coupling_size_MHz": 3.98, "highest_NQR_line_MHz": 1.07}, "O1": {"Vzz_1e21_V_per_m2": -4.19, "asymmetry": 0.23, "isotope": "17O", "quadrupole_coupling_size_MHz": 2.59, "highest_NQR_line_MHz": 0.769}, "O2": {"Vzz_1e21_V_per_m2": -3.17, "asymmetry": 0.66, "isotope": "17O", "quadrupole_coupling_size_MHz": 1.96, "highest_NQR_line_MHz": 0.549}, "Br1": {"Vzz_1e21_V_per_m2": 30.5, "asymmetry": 0.02, "Vzz_axis": "towards a neighbouring Mo", "isotope": "79Br", "quadrupole_coupling_size_MHz": 228, "highest_NQR_line_MHz": 114}, "Br2": {"Vzz_1e21_V_per_m2": 30.5, "asymmetry": 0.02, "Vzz_axis": "towards a neighbouring Mo", "isotope": "79Br", "quadrupole_coupling_size_MHz": 228, "highest_NQR_line_MHz": 114}}}, "structure": {"cell": {"a": 15.43, "b": 3.91, "c": 7.65, "beta": 104.21}, "sites": [["Mo", "4a", 0, 0.0686, 0], ["O", "4a", 0, 0.0111, 0.7742], ["O", "4a", 0, 0.4927, 0.5197], ["Br", "4a", 0.1611, 0.0198, 0.6227], ["Br", "4a", 0.3389, 0.4805, 0.9632]], "relaxed_in": "r²SCAN+rVV10", "starting_structure": "a calculated one from the Materials Project"}, "ground_state": {"method": "r²SCAN+rVV10", "program": "dft", "energy_above_hull_meV_per_atom": 0, "magnetic_order": "none"}, "notes_on_the_results": {"notes": ["By Löwdin's projections, Br1's p orbital along the axis of Vzz holds 1.56 electrons, and the two across it 1.83 each on average; Br2's p orbital along the axis of Vzz holds 1.56 electrons, and the two across it 1.83 each on average. These counts move charge from anions to cations, so they compare only between sites with like neighbours, and to about 0.03 electron. In our tests such counts followed large changes of a gradient, but not always those of about 10%.", "Where the asymmetry is near 1, Vzz's sign and axis say little."]}, "run_times": {"this_property": ["r²SCAN+rVV10 single point with electric field gradients (10 atoms, 160 k-points): 42 s on 4 vCPUs (AMD EPYC).", "r²SCAN+rVV10 single point (10 atoms, 160 k-points): 35 s on 4 vCPUs (AMD EPYC).", "Together these used 5.1 vCPU-minutes."]}}